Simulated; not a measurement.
{"formula": "CsLi2ICl2", "space_group": "P2_1/m", "property": "spin–orbit splittings at the band edges", "method": {"name": "r²SCAN with spin–orbit coupling", "program": "dft", "known_error": "In our tests on 11 semiconductors with no atom heavier than tellurium, r²SCAN's split-off energies were typically 5% under the measured ones (in Carrier and Wei, arXiv:cond-mat/0403409), while its gaps are usually too narrow, and its spin splittings have had only one test against measurement (Sakano et al., arXiv:1205.3005)."}, "notes": ["The bands, and so the gap, were made self-consistent with spin–orbit coupling, with no atom moved.", "The crystal has an inversion, which with time reversal keeps every level twofold, so no band's spins are split.", "The remaining notes are on the crystal's structure and ground state.", "The gap of a halide in r²SCAN+rVV10 is typically 25 to 35% too narrow, by our tests.", "With spin–orbit coupling a gap in r²SCAN+rVV10 is usually too narrow, so it needn't be nearer the real one than the gap without."], "caution": "Some of these results are doubtful; see the notes after them.", "values": {"r²SCAN_gap_without_the_coupling_eV": 5.56, "r²SCAN_gap_with_the_coupling_eV": 5.36, "valence_top_at": "Γ", "conduction_bottom_at": "Γ", "valence_spin_splitting_meV": 0, "valence_spin_splitting_coefficient_α_eV_Å": 0, "conduction_spin_splitting_meV": 0, "conduction_spin_splitting_coefficient_α_eV_Å": 0}, "structure": {"cell": {"a": 7.544, "b": 5.995, "c": 8.269, "beta": 105.97}, "sites": [["Cs", "2e", 0.1568, 0.25, 0.328], ["Li", "4f", 0.3549, 0.001, 0.8007], ["I", "2e", 0.6779, 0.25, 0.9221], ["Cl", "2e", 0.12, 0.25, 0.7366], ["Cl", "2e", 0.6393, 0.25, 0.4026]], "relaxed_in": "r²SCAN+rVV10", "starting_structure": "a calculated one from the Alexandria database"}, "ground_state": {"method": "r²SCAN+rVV10", "program": "dft", "energy_above_hull_meV_per_atom": 79, "magnetic_order": "none"}, "notes_on_the_results": {"notes": ["Without the coupling, the valence edge at Γ has three levels within 211 meV. With it, the second pair of levels there lies 160 meV lower than the first, and the third 419 meV lower. The closest fit to one threefold level has a split-off energy of 304 meV. That doesn't count as a value, since without the coupling another level lies only 100 meV beyond them, and may be among those pairs.", "Without the coupling, the conduction edge isn't a threefold level that lies clear of the other bands, so it gets no split-off energy."]}, "run_times": {"this_property": ["r²SCAN single point, 2 runs (12 atoms): 5 s (24 k-points) and 12 s (120 k-points) on 4 vCPUs (Intel Xeon).", "r²SCAN single point with band energies (12 atoms, 24 k-points, bands at 84 k-points): 13 s on 16 vCPUs (Intel Xeon).", "r²SCAN single point with band energies (12 atoms, 24 k-points, bands at 5 k-points): 6 s on 4 vCPUs (Intel Xeon).", "r²SCAN+SOC single point with band energies (12 atoms, 24 k-points, with a search for the band edges over many further k-points): 17 s on 16 vCPUs (Intel Xeon).", "Together these used 9.5 vCPU-minutes."]}}